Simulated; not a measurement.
{"material": "amorphous Si₃₉Zr₃₁Ta₃₀ oxide", "nominal_atomic_percent": {"O": 68.25, "Si": 12.38, "Ta": 9.52, "Zr": 9.84}, "how_its_cells_were_made": "The learned potential PET-MAD-S 1.6 cooled 6 melts of about 103 atoms (starting temperature 4400 to 4500 K) at 96 to 99 K/ps, with its pressure corrected to DFT's, to 45% of their starting temperature, and then to 300 K in a few ps. VASP, in r²SCAN+rVV10 without spin, then relaxed each glass's atoms and volume at 0 K. Springs kept the hot anions from pairing. So fast a quench leaves more disorder than a real glass has, and the composition may really crystallise or unmix.", "cell": "Number 5 of 6. One cell's values scatter about the glass's.", "atoms_in_the_cell": {"O": 71, "Si": 13, "Ta": 10, "Zr": 10}, "structure": {"method": "A learned potential's quench, last relaxed in r²SCAN+rVV10 by our DFT code.", "cubic_cell_side_angstrom": 11.58, "positions_angstrom": {"O": [[10.12, 8.47, 7.63], [5.55, 0.58, 9.3], [10.71, 5.31, 9.28], [2.83, 11.56, 2.22], [5.71, 4.08, 11.23], [10.26, 2.2, 11.5], [8.45, 3.18, 1.92], [11.12, 9.4, 10.94], [10.97, 8.49, 5.23], [10.42, 10.09, 1.82], [0.41, 4.1, 11.01], [3.59, 1.21, 7.61], [1.52, 9.31, 6.58], [6.11, 7.88, 0.16], [8.6, 8.95, 10.17], [6.33, 3.76, 8.66], [10.75, 6.22, 6.25], [1.15, 8.93, 1.98], [2.2, 5.05, 8.55], [7.41, 9.6, 7.62], [1.93, 3.03, 6.56], [11.15, 7.28, 3.11], [0.45, 4.52, 1.98], [7.22, 3.92, 4.05], [7.04, 5.4, 1.79], [0.63, 7.5, 8.71], [9.12, 8.56, 3.53], [8.16, 3.24, 10.47], [6.81, 5.58, 6.76], [4.43, 4.64, 7.08], [1.74, 6.52, 6.46], [5.06, 10.59, 7.21], [1.12, 10.14, 4.12], [0.38, 6.81, 0.19], [7.43, 5.7, 10.08], [7.68, 7.46, 5.16], [9.95, 11.25, 8.62], [3.04, 5.14, 4.8], [3.44, 10.64, 9.26], [7.61, 10.03, 1.06], [2.7, 4.28, 0.46], [3.55, 1.73, 5.0], [0.79, 0.61, 10.41], [9.33, 11.52, 11.2], [6.56, 8.28, 2.91], [5.24, 10.59, 11.44], [3.39, 10.49, 4.8], [3.27, 7.68, 3.78], [4.22, 5.56, 2.46], [4.52, 2.42, 2.3], [9.27, 5.4, 3.2], [5.58, 8.04, 6.55], [5.1, 10.51, 2.8], [5.3, 8.66, 9.06], [9.22, 7.71, 0.86], [9.49, 5.14, 0.24], [10.13, 10.9, 4.31], [3.97, 8.78, 1.21], [1.29, 2.14, 1.12], [2.24, 10.16, 11.44], [7.4, 10.2, 4.61], [6.59, 1.24, 0.11], [6.37, 1.26, 4.15], [10.46, 2.49, 9.03], [2.43, 7.72, 10.58], [1.59, 0.36, 6.14], [3.96, 1.34, 11.26], [8.53, 0.53, 2.4], [8.54, 1.8, 5.16], [5.36, 6.28, 4.66], [6.33, 2.97, 6.24]], "Si": [[7.99, 4.47, 2.73], [6.28, 6.8, 5.83], [1.93, 10.48, 5.53], [5.81, 9.22, 7.64], [2.66, 1.58, 6.32], [7.61, 8.72, 4.02], [3.9, 6.19, 3.9], [5.99, 4.23, 7.18], [1.23, 3.7, 0.82], [5.36, 0.58, 10.91], [6.86, 4.18, 10.12], [7.07, 2.53, 4.89], [4.37, 11.57, 8.33]], "Ta": [[5.83, 9.35, 1.45], [10.09, 3.94, 10.34], [2.61, 4.8, 6.67], [8.5, 0.16, 4.17], [9.31, 9.61, 0.36], [10.64, 0.89, 10.01], [9.06, 9.61, 8.51], [0.37, 7.74, 6.87], [11.11, 9.3, 3.41], [1.08, 8.68, 0.08]], "Zr": [[7.61, 6.58, 0.25], [3.02, 9.5, 2.96], [10.76, 5.96, 1.59], [2.28, 0.6, 0.37], [8.42, 1.65, 0.7], [3.97, 9.12, 10.48], [4.5, 4.06, 1.25], [9.81, 6.82, 4.71], [4.38, 0.83, 3.47], [1.04, 5.94, 9.84]]}}, "density": {"method": "The volume that VASP's r²SCAN+rVV10 gave after the learned potential's quench.", "known_error": "It was 4% from the measured density (root mean square) in 45 oxide glasses and dense films.", "g_per_cm3": 4.52}, "thermal_conductivity": {"method": "Calculated by the harmonic theory of Allen and Feldman, in r²SCAN+rVV10 without spin, by our plane-wave PAW DFT code. That relaxed the cell's atoms again at its volume, to 0.003 eV/Å, and found its force constants by perturbation theory, at 500 eV and Γ. They were interpolated to 4×4×4 wavevectors, with the long-ranged forces of the Born charges. A mode's diffusivity sums its couplings to the others by the heat flux, and we gave that sum's delta function a Gaussian's standard deviation of 1.2 meV, which is four spacings of the lower half of the modes. The modes have Bose–Einstein statistics, and the structure is frozen at every temperature. Anharmonicity, the long free paths of sound waves, any electrons' heat and a film's interfaces are left out.", "known_error": "It usually reads low, and it failed its check on films. For about 55 bulk oxide glasses at room temperature, it gave a median 0.8 of the measured value, and 0.65 to 1.1 for eight in ten. About a quarter of those were measured as diffusivities, which we multiplied by our own heat capacities. For 19 oxide and nitride films the median was 0.8 too, but that range was 0.5 to 1.6, and it predicted the changes between one laboratory's films no better than assuming none. In–Zn and In–Ga–Zn oxides read 0.45 to 0.75, and no oxide of Hf or Zr could be checked. Other temperatures are nearly unchecked, and the cold values can be much lower still, as Si₃N₄'s was at 100 K.", "at_300_k_w_per_m_k": 0.647, "along_x_y_and_z_at_300_k_w_per_m_k": [0.627, 0.669, 0.645], "by_temperature_w_per_m_k": {"100 K": 0.343, "150 K": 0.46, "200 K": 0.542, "250 K": 0.602, "300 K": 0.647, "400 K": 0.708, "500 K": 0.745, "600 K": 0.769}}, "dielectric_response": {"method": "Perturbation theory in r²SCAN+rVV10 by our DFT code, on a shifted 2×2×2 mesh, with the ions' part from the harmonic modes at Γ. One soft mode can dominate that part in a cell.", "known_error": "These weren't themselves checked against measurements. In 356 oxide cells both constants were a median 2% above those of a method in VASP, whose static constant erred by about 25% against measured oxides. That one was 1.6 to 1.8 times too high for five of nine films with much La or Zr, and only 0.4 to 0.6 of the four highest measured constants, those of Nb₂O₅, SrTa₂O₆, LaLuO₃ and a bismuth borate.", "electronic_dielectric_constant": 3.2, "static_dielectric_constant": 10.5, "mean_born_charges_e": {"O": -2.11, "Si": 3.65, "Ta": 5.53, "Zr": 4.72}}, "run_times": ["r²SCAN+rVV10 relaxation, perturbation theory with a field and Allen–Feldman sums in our DFT code (104 atoms): 790 s on 16 vCPUs (AMD EPYC)."]}